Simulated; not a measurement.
{"step": "CH3OH* → CH3O* + H*", "covered_by": "(Cp)*, 3 in the cell, or 1.8 a nm²", "abbreviations": {"Cp": "cyclopentadienyl, C5H5"}, "face": "Ru(10-15)", "about": "Part of a network of reactions for the thermal atomic layer deposition of Ru on itself. The slab was cut from the crystal at rev-vdW-DF2's lattice (a = 2.711, c = 4.276 Å), and is 7.2 Å thick, with its lowest 50% of atoms held. It has narrow (0001) terraces, between steps of both close-packed sorts. In rev-vdW-DF2's tests of this slab with Cl, CO and an adatom, a finer k-mesh than the energies' moved an energy of adsorption by up to 0.01 eV (0.6%), a wider cell (where the site was the same) by 0.01 eV (0.6%), and more held layers by 0.13 eV (7.0%), where the percentages are of those energies' mean size.", "method": "Plane-wave PAW DFT in our DFT code. rev-vdW-DF2 made the structures and vibrations, from starts that learned potentials proposed, and r²SCAN+rVV10, optB88-vdW and RPBE are single points on those structures. optB88-vdW is close kin to rev-vdW-DF2, so their agreement shows little. RPBE has no dispersion, so it binds large fragments too weakly, to the slab and to each other. A star marks what is adsorbed. Energies are electronic, with no zero-point energy unless they say so. PET-MAD ran with D3 dispersion. The slab is Ru100, with its lowest 50 atoms held, in a cell of 1.69 nm² by 25 Å, with a dipole correction. Its k-mesh is 2×2 shifted for structures and 2×2 shifted for energies, which are extrapolated from a Gaussian smearing of 0.2 eV. Each energy had a search for lower electronic states. rev-vdW-DF2's also tested for a magnet, and the other methods have spin only where it found one. In a bond or a structure the slab's atoms are marked (s) and the layer's (l), and z is from the slab's highest atom under the layer alone. Atoms count as bonded within 1.22 times the sum of their covalent radii plus 0.1 Å, and hollows of different stacking aren't told apart. Wavenumbers are with the slab held still, so by the reduced mass the stretch of a bond to one of its atoms is too low, by up to about half where that atom is much the lighter. The layer is held still too, so the stretch of a heavy atom's bond to one of its light atoms can be several times too low. The layer's copies are spectators, and whatever the equation names is added to them. Every structure has that same count, which stay whole on the slab but are arranged anew, and its energy is taken against the layer alone, as its own search arranged it, which needn't be the lowest way. What is added can squeeze the spectators into the rest of a small cell, which can cost more than on a wide face at this coverage. Only a metal atom that is added, bare or in a complex, may bond to spectators, and not if one of its ligands is their like. Any other bond to one counts as another species, and so as another step. Whether such a layer would form, or last at a process's temperature, isn't tested here. Each reactant and product is at its lowest found, in a cell of its own with the whole layer.", "the_layer_alone_in_rev-vdW-DF2": {"copies_by_their_bonds": {"C to 1 Ru (×4); C to 2 Ru": 2, "C to 1 Ru (×5)": 1}}, "search": "The learned potential PET-MAD began 18 scans and 40 guesses with the bonds half made, tried tops in 64 further arrangements of the spectators, and refined the lowest. DFT tried 3 of its lowest paths, and a lower one may exist. Moves between sites, of the spectators too, are taken to be faster than the step.", "known_errors": ["Against 15 barriers of small molecules on Ru, Rh, Ir and NiAl, derived from measurements (three are those of functionals that match molecular beams, one of them RPBE), the mean absolute error was 0.41 eV (46% of the mean size) in rev-vdW-DF2, 0.50 (55%) in r²SCAN+rVV10, 0.35 (39%) in optB88-vdW and 0.16 (18%) in RPBE. On average rev-vdW-DF2 put the 7 from the gas 0.56 eV (77%) too low, the 5 splittings on the surface 0.29 eV (31%) too low and the 3 recombinations 0.28 eV (22%) too high. In rev-vdW-DF2, 29 differences between them of over 0.2 eV (0.87 on average) were 58% off, and 86% had the right sign. So rev-vdW-DF2 missed our pass mark (0.2 eV and 25%, with differences under 50% off and 85% right in sign). RPBE met it. Trends between faces are barely tested. No measured case had a halogen, a precursor or a large ligand, or was on Mo or a silicide.", "That check is of clean faces. Among spectators only two values were checked, water's binding among O on Ru and CO's barrier to burning among O on Rh (with 0.44 of a layer, against the measured 0.5), and the mean absolute error was 0.18 eV (20% of the mean size) in rev-vdW-DF2, 0.33 (37%) in r²SCAN+rVV10, 0.18 (21%) in optB88-vdW and 0.27 (30%) in RPBE. These are too few for a pass.", "A lower arrangement may exist. A fragment that is no step's reactant has seldom had such a start.", "Of 161 random states and tops on covered faces, a search twice as long from another seed found one lower by over 0.1 eV for 29 (18%), by 1.12 eV at most, and only a higher one for 25. It found one for 1 of the 2 that had none.", "In 14 random cases with no spin in the narrower cells, VASP's r²SCAN+rVV10 gave the saddles' heights over their two ends within 0.008 eV of this program's on average (1.0% of their mean size), and 0.04 eV at worst."], "outcome": "The top is a saddle that was converged on DFT's forces, with a negative curvature along its mode. DFT relaxations from its two sides gave the structures before and after it. Those could stop at 0.05 eV/Å, so either may be a shelf and no true minimum.", "top_above_the_reactants_eV": {"covered": {"rev-vdW-DF2": 0.56, "r²SCAN+rVV10": 0.6, "optB88-vdW": 0.6, "RPBE": 0.56, "range": "0.04 eV, 7% of their mean size (0.04 eV without RPBE)"}, "clean": {"rev-vdW-DF2": 0.4, "r²SCAN+rVV10": 0.45, "optB88-vdW": 0.46, "RPBE": 0.58}}, "top_above_the_free_molecule_eV": {"covered": {"rev-vdW-DF2": -0.25, "r²SCAN+rVV10": -0.33, "optB88-vdW": -0.27, "RPBE": 0.41, "range": "0.74 eV, 235% of their mean size (0.08 eV without RPBE)", "signs": "differ, but only by RPBE's"}, "clean": {"rev-vdW-DF2": -0.62, "r²SCAN+rVV10": -0.74, "optB88-vdW": -0.58, "RPBE": 0.17}}, "top_above_the_products_eV": {"covered": {"rev-vdW-DF2": 1.48, "r²SCAN+rVV10": 1.64, "optB88-vdW": 1.48, "RPBE": 1.4, "range": "0.24 eV, 16% of their mean size (0.16 eV without RPBE)"}, "clean": {"rev-vdW-DF2": 1.23, "r²SCAN+rVV10": 1.34, "optB88-vdW": 1.29, "RPBE": 1.33}}, "reaction_energy_eV": {"covered": {"rev-vdW-DF2": -0.92, "r²SCAN+rVV10": -1.05, "optB88-vdW": -0.88, "RPBE": -0.84, "range": "0.21 eV, 23% of their mean size (0.17 eV without RPBE)", "signs": "agree"}, "clean": {"rev-vdW-DF2": -0.82, "r²SCAN+rVV10": -0.89, "optB88-vdW": -0.83, "RPBE": -0.75}}, "rise_of_the_top_from_the_clean_face_eV": {"rev-vdW-DF2": 0.37, "r²SCAN+rVV10": 0.41, "optB88-vdW": 0.31, "RPBE": 0.24, "range": "0.17 eV, 51% of their mean size (0.10 eV without RPBE)", "signs": "agree"}, "rates": {"about": "By transition-state theory, at kT/h over the highest in free energy of the top and the two sides, with no tunnelling, diffusion or count of equivalent paths. Where two fragments meet, a constant is per site, and is to be multiplied by both coverages. The adsorbate's atoms vibrate harmonically on a rigid slab, with imaginary modes and those under 50 cm⁻¹ raised to that, which understates the entropy of what is loosely bound. They leave out the layer's own vibrations and the entropy of its arrangements.", "°C": [200, 300, 400], "forward": {"rev-vdW-DF2_zero_point_change_to_the_top_eV": -0.2, "rev-vdW-DF2_prefactor_over_the_top_at_300_°C_per_s": "4.4e+12", "log10_rate_constant_per_s": {"rev-vdW-DF2": [8.7, 9.4, 9.9], "r²SCAN+rVV10": [8.3, 9.1, 9.7], "optB88-vdW": [8.3, 9.1, 9.7], "RPBE": [8.7, 9.5, 10.0], "range": [0.4, 0.4, 0.3], "range_without_RPBE": [0.4, 0.3, 0.2]}}, "backward": {"rev-vdW-DF2_zero_point_change_to_the_top_eV": -0.07, "rev-vdW-DF2_prefactor_over_the_top_at_300_°C_per_s": "1.8e+13", "log10_rate_constant_per_s": {"rev-vdW-DF2": [-1.9, 0.8, 2.7], "r²SCAN+rVV10": [-3.6, -0.6, 1.5], "optB88-vdW": [-1.9, 0.8, 2.7], "RPBE": [-1.0, 1.5, 3.3], "range": [2.6, 2.1, 1.8], "range_without_RPBE": [1.7, 1.4, 1.2]}}, "from_the_gas": {"about": "Of an ideal gas that is trapped at every collision, and then either leaves or takes this step, on 15 sites a nm². It assumes a free way to where the path begins, which may be a ready hole in the layer, so the real chance may be orders of magnitude lower.", "collisions_per_site_and_s_at_10_Pa": [14000.0, 13000.0, 12000.0], "log10_chance_per_collision_if_the_way_in_is_free": {"rev-vdW-DF2": [-0.1, -0.2, -0.4], "r²SCAN+rVV10": [0.0, -0.1, -0.2], "optB88-vdW": [0.0, -0.2, -0.4], "RPBE": [-6.3, -5.7, -5.2], "range": [6.3, 5.6, 5.0], "range_without_RPBE": [0.1, 0.1, 0.2]}}}, "in_rev-vdW-DF2": {"apart": {"CH3OH*": "O to 1 Ru", "CH3O*": "O to 2 Ru", "H*": "H to 3 Ru"}, "along_the_path": {"before": {"eV_against_the_top_on_the_structures_mesh": -0.48, "parting_O5–H6_Å": 0.98, "bonded": "O to 1 Ru"}, "top": {"eV_against_the_top_on_the_structures_mesh": 0.0, "parting_O5–H6_Å": 1.36, "bonded": "O to 1 Ru; H to 2 Ru"}, "after": {"eV_against_the_top_on_the_structures_mesh": -0.94, "parting_O5–H6_Å": 2.63, "bonded": "O to 1 Ru; H to 3 Ru"}}, "at_the_top": {"bonds_to_the_slab_Å": {"O5–Ru(s)": [2.12], "H6–Ru(s)": [1.91, 1.95]}, "own_bonds_Å": {"C1–H2": 1.1, "C1–H3": 1.11, "C1–H4": 1.1, "C1–O5": 1.43}, "bader_charge_e": -0.35, "bader_charges_e": {"C1": 0.48, "H2": 0.01, "H3": -0.01, "H4": 0.0, "O5": -0.97, "H6": 0.14}, "work_function_eV": {"the_layer_alone": 3.99, "with_it": 4.04}, "wavenumbers_cm-1": "1096i 64 90 119 164 235 357 689 973 995 1124 1131 1402 1426 1434 2877 2935 2961", "to_the_nearest_spectators_Å": ["O5–H(l) 2.29", "H4–H(l) 2.36", "H3–H(l) 3.19"], "structure_Å": "C1 0.00 0.00 2.87; H2 0.27 0.07 3.93; H3 -0.93 0.57 2.69; H4 -0.19 -1.06 2.63; O5 1.08 0.53 2.09; H6 1.66 -0.44 1.33; Ru(s) 0.67 0.61 0.01; Ru(s) 2.09 -1.75 0.01; H(l) 0.58 2.74 2.37; H(l) -0.27 -3.18 1.60; H(l) -3.95 -0.42 2.37"}}, "notes": ["Some of the clean face's values are from a cell of another width."], "doubts": ["The barrier to getting through the layer from the gas has no estimate here, and may be what limits this step."], "run_times": ["a search for a fragment's layers with the learned potential PET-MAD (200 atoms): 5,025 s on 16 vCPUs (AMD EPYC).", "anneals by molecular dynamics, and relaxations with a learned potential, and not DFT (130 atoms): 131 s on one shared H100.", "relaxations with a learned potential, and not DFT (130 atoms): 1 s on one shared H100.", "rev-vdW-DF2 relaxation of a slab in our DFT code, 4 runs (130 atoms): 871 to 1,435 s each on 16 vCPUs (AMD EPYC).", "rev-vdW-DF2 single point on a slab in our DFT code, with a search for lower electronic states, 3 runs (130 to 136 atoms): 138 to 1,967 s each on 16 vCPUs (AMD EPYC, Intel Xeon).", "a search for a fragment's poses with the learned potential PET-MAD (106 atoms): 294 s on 16 vCPUs (Intel Xeon).", "a search for a step's saddles with the learned potential PET-MAD, 2 runs (106 to 136 atoms): 1,421 to 1,856 s each on 16 vCPUs (Intel Xeon).", "a search for a fragment's poses among spectators with the learned potential PET-MAD (136 atoms): 1,148 s on 16 vCPUs (Intel Xeon).", "rev-vdW-DF2 search for a saddle and its ends in our DFT code, with the learned potential PET-MAD choosing the steps (136 atoms): 3,181 s on 16 vCPUs (Intel Xeon).", "r²SCAN+rVV10 single point on a slab in our DFT code, with a search for lower electronic states, 2 runs (130 to 136 atoms): 363 to 471 s each on 16 vCPUs (AMD EPYC).", "optB88-vdW single point on a slab in our DFT code, with a search for lower electronic states, 2 runs (130 to 136 atoms): 80 to 110 s each on 16 vCPUs (AMD EPYC).", "RPBE single point on a slab in our DFT code, with a search for lower electronic states, 2 runs (130 to 136 atoms): 72 to 96 s each on 16 vCPUs (AMD EPYC).", "rev-vdW-DF2 force constants of an adsorbate by finite differences in our DFT code (136 atoms): 1,309 s on 16 vCPUs (AMD EPYC)."]}